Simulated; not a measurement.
{"formula": "Ba5InAl5", "space_group": "P-6m2", "property": "magnetic moments under pressure", "method": {"name": "r²SCAN, from cells of slightly less and more volume with the shape and atoms relaxed, at 0 K", "program": "dft", "known_error": "In our tests of r²SCAN on three strongly magnetic metals, the net moment's fall with pressure was within 12% of the measured one in two of them, but three times too small in YFe₂, and in 29 crystals whose d ln m/d ln V was 1 or more, another meta-GGA found no magnetic order in half, and typically differed by a factor of two in the rest."}, "caution": "The crystal's structure or ground state is in some doubt; see the notes after the results.", "structure": {"cell": {"a": 6.073, "c": 11.383}, "sites": [["Ba", "1a", 0, 0, 0], ["Ba", "2h", "1/3", "2/3", 0.3321], ["Ba", "2i", "2/3", "1/3", 0.2066], ["In", "1c", "1/3", "2/3", 0], ["Al", "2g", 0, 0, 0.326], ["Al", "3k", 0.8229, 0.1771, 0.5]], "relaxed_in": "r²SCAN", "starting_structure": "a calculated one, made by putting other elements into a structure from the Materials Project or the Crystallography Open Database and relaxing it with the learned potential PET-OMat"}, "values": {"log_moment_slope_with_log_volume": 1.55, "hydrostatic_bulk_modulus_GPa": 28.8}, "ground_state": {"method": "r²SCAN", "program": "dft", "energy_above_hull_meV_per_atom": 0, "magnetic_order": "ferromagnetic", "kind_of_order_is_decided_in_this_method": false}, "notes_on_the_results": {"notes": ["With 2% less and more volume (steps of 0.02 in ln V), and the shape and atoms relaxed, in the same magnetic order, the pressure changes by +0.60 and −0.55 GPa, which is a bulk modulus of 28.8 GPa. Each 1% of volume changes a by 0.34% and c by 0.31%.", "The integral of the spin density's size, which is 0.09 μB per atom, changes by −3.39% when squeezed and by +2.80% when stretched, so d ln m/d ln V is 1.55. The net moment changes by −0.023 and +0.018 μB per formula unit.", "The remaining notes are on the crystal's structure and ground state.", "The magnetic order is undecided, since the lowest states are too close to rank with confidence. DFT often gives a metal weak moments that the real one lacks, so this one's may not be real."]}, "run_times": {"this_property": ["r²SCAN relaxation in a fixed cell, 5 runs (11 atoms, 320 k-points, spin-polarised): from 27 s (2 steps) to 46 s (4 steps) on 16 vCPUs (AMD EPYC), summing to 3.0 min."]}}